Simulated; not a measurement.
{"formula": "NaBiCoCl6", "space_group": "P-31c", "property": "magnetic ground state among collinear orders", "method": {"name": "r²SCAN+U+rVV10 (U = 2.3 eV on Co)", "program": "dft", "known_error": "On oxides and halides with a U in our tests, it told rightly whether a magnet has a net moment or is an antiferromagnet in 158 of 184, missed measured ordered moments by 0.3 μB on average, and gave an order to 10 of 11 that really have none. Its competing phases and elements may have used any of our builds. Put on one zero, their energies agreed within 0.13 meV per atom in nine of ten, but about one magnetic run in fifty ended in another state."}, "notes": ["The moments are spins alone, and a site's is that within a sphere whose radius is about 0.4 of its atom's shortest bond.", "The values with spin–orbit coupling rest on a further run, with no atom moved and the spins started along c. All the others leave it out.", "In our tests on five chlorides and bromides, the gap in r²SCAN with a U was up to 1.5 eV too narrow.", "With spin–orbit coupling a gap in r²SCAN+U+rVV10 is usually too narrow, so it needn't be nearer the real one than the gap without."], "caution": "Some of these results are doubtful; see the notes after them.", "values": {"magnetic_order": "antiferromagnetic", "kind_of_order_is_decided_in_this_method": false, "net_moment_μB_per_formula_unit": 0.0, "site_moments_μB": {"Co": [2.69, -2.69], "Cl": [0.03, -0.03]}, "with_spin_orbit": {"sizes_of_spin_moments_μB": {"Co": 2.68}}, "without_it_on_the_same_k_points": {"sizes_of_spin_moments_μB": {"Co": 2.69}}, "list_of_orders": [{"order": "the ground state's order (spins opposed in none of the Co–Co pairs at 6.63 Å and all at 7.07 Å)", "energy_meV_per_magnetic_atom": -0.4}, {"order": "spins opposed in 2/3 of the Co–Co pairs at 6.63 Å and 2/3 at 7.07 Å", "energy_meV_per_magnetic_atom": -0.2}, {"order": "spins opposed in none of the Co–Co pairs at 6.63 Å and half at 7.07 Å", "energy_meV_per_magnetic_atom": -0.2}, {"order": "spins opposed in 2/3 of the Co–Co pairs at 6.63 Å and half at 7.07 Å", "energy_meV_per_magnetic_atom": -0.1}, {"order": "parallel spins", "energy_meV_per_magnetic_atom": 0}]}, "structure": {"cell": {"a": 6.632, "c": 11.88}, "sites": [["Na", "2b", 0, 0, 0], ["Bi", "2c", "1/3", "2/3", 0.25], ["Co", "2d", "2/3", "1/3", 0.25], ["Cl", "12i", 0.0297, 0.366, 0.6296]], "relaxed_in": "r²SCAN+U+rVV10 (U = 2.3 eV on Co)", "starting_structure": "a calculated one from the Alexandria database"}, "ground_state": {"method": "r²SCAN+U+rVV10", "program": "dft", "energy_above_hull_meV_per_atom": 13}, "notes_on_the_results": {"notes": ["By their coarse meshes of k-points, the list's energies can be several meV off.", "The lowest orders that were compared lie within 1 meV per magnetic atom of each other, so in this method the crystal would order only below about 10 K, if at all, unless other pairs of spins couple more strongly.", "The magnetic order is undecided, since the lowest states are too close to rank with confidence. One of them has a net moment of 3.0 μB per formula unit, and the values are for another. Spins are parallel out to 6.63 Å, and opposed in all of the Co–Co pairs at 7.07 Å and in all at 9.69 Å. The spins form alternating (001) layers, 5.9 Å apart. With its spins parallel, the net moment is 3.00 μB per formula unit, which counts the spin outside the spheres too.", "This is the lowest state found from seven collinear starts. The list's distances and energies, per Co, are from rougher runs with fewer k-points, on the structure relaxed from parallel spins. With the full k-points, and relaxed only where that promised a gain, this state lies 0.4 meV per Co below parallel spins. Relaxing this order promised next to no gain, so its structure is the one to which the parallel start relaxed. The list leaves out further states, from −0.1 up.", "The electrons with a U may settle in several states, and this is the lowest that a search found in this cell."]}}